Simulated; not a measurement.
{"formula": "Ti3Ir2Ge3", "space_group": "P-62m", "property": "optical response and colour of a metal", "method": {"name": "r²SCAN", "program": "dft", "known_error": "In our tests on 21 metals, its reflectance near 633 nm missed the measured one by 4 percentage points in the median, but by 19 to 28 in copper, TiN and AuAl₂, and in an earlier test by 38 in VN."}, "notes": ["The spectrum is that of independent particles, without local fields or spin–orbit coupling. The free electrons' damping isn't calculated, but taken as 0.1 eV. The transitions between bands are smeared by 0.1 eV, and their lifetimes, which would smooth peaks and dips, are left out.", "A reflectance is a flat surface's at normal incidence, and the colour is that of its mirror reflection in daylight. They and ε are means over polarisations. The film is free-standing and has that mean ε, and the sunlight is AM1.5G. The sphere is far smaller than the wavelength, and a value for a range is a mean over photon energy.", "These are the figures of the magnetic order that is given, and can change much with that order. The plasma energy and colour can be far off if the moments are false. Its magnetic order, with its orbitals, has less symmetry than the structure, and so adds to any difference between polarisations. Domains, or warmth, would average that part out.", "The lowest plasmon is taken as the first energy at which ε₁ rises through zero with an ε₂ under 2, or under 5 if that zero is sharp. The strongest peak of energy loss can lie far higher. Over 8 eV ε₁ often grazes zero, so the plasmon can be many eV wide, and another zero could have counted. Its energy hasn't been tested against measurement."], "caution": "The crystal's structure or ground state is in some doubt; see the notes after the results.", "values": {"unscreened_plasma_energy_of_free_electrons_eV": 3.46, "least_unscreened_plasma_energy_over_polarisations_eV": 2.35, "polarisation_of_plasmon_and_onset": "across c", "lowest_plasmon_eV": 19.85, "interband_onset_eV": null, "reflectance_percent": {"450 nm": 54, "550 nm": 56, "633 nm": 52, "650 nm": 52}, "permittivity_at_633_nm": {"ε1": 14, "ε2": 27}, "interband_ε2": {"0.5 eV": 11, "0.75 eV": 16, "1 eV": 21, "1.25 eV": 28, "1.5 eV": 29, "2 eV": 28, "3 eV": 22, "5 eV": 12}, "colour_CIELAB": {"L*": 79, "a*": -2, "b*": 1, "C*": 2}, "sunlight_absorbed_by_an_opaque_piece_percent": 46, "daylight_through_a_10_nm_film_percent": 15, "width_of_hyperbolic_range_eV": 0.01, "absorption_of_a_small_sphere_in_water_um2_per_um3": {"400 to 700 nm": 9.1, "700 to 1350 nm": 3.3}, "mean_interband_ε2_from_800_to_2500_nm": 22}, "structure": {"cell": {"a": 7.089, "c": 2.917}, "sites": [["Ti", "3f", 0.3448, 0, 0], ["Ir", "2d", "1/3", "2/3", 0.5], ["Ge", "3g", 0.7127, 0, 0.5]], "relaxed_in": "r²SCAN", "starting_structure": "a calculated one from the Alexandria database"}, "ground_state": {"method": "r²SCAN", "program": "dft", "energy_above_hull_meV_per_atom": 67, "magnetic_order": "ferrimagnetic", "kind_of_order_is_decided_in_this_method": false}, "notes_on_the_results": {"notes": ["The free electrons' plasma energy is 3.46 eV (3.9 across c and 2.3 along c). The plasmon is given for light polarised across c, where the crystal conducts best. That polarisation's ε₁ first rises through zero at 0.65 eV, but with an ε₂ of 20 that is too damped to count as a plasmon. The lowest zero that is sharp, or has little loss, is the plasmon at 19.85 eV.", "Up to 8 eV, the mean ε₂ of the transitions between bands has a local peak of 30 at 2.1 eV. For light polarised across c, the ε₂ of the transitions between bands is already over 1 at 0.3 eV, the lowest energy that is looked at, so no onset is given. A clear window, in which it stays under 1 just above the plasmon, is looked for only where the plasmon lies under 5 eV.", "At 633 nm, by axis, ε is 10 + 19i across c and 22 + 43i along c. Depending on the polarisation, it reflects 48% across c and 61% along c, a contrast of 13 points.", "The absorption of a small sphere of it in water has no strong, clear peak between 0.5 and 5 eV, but rises to 45 μm² per μm³ by 5 eV. The sphere's plasmon needs ε₁ near −3.5 and a small ε₂.", "From 2.21 eV to 3.01 eV, ε₁ is negative for one polarisation and positive for another, and that is the widest of several such stretches. But to count as hyperbolic it has to be larger in size than ε₂ in both, and no such range is 0.05 eV wide. Within that stretch it comes nearest at 2.64 eV, where ε is 9.4 + 22i across c and −6.1 + 24i along c.", "The remaining notes are on the crystal's structure and ground state.", "The magnetic order is undecided, since most of the net moment is that of Ti spins, alone or in chains or layers, on which the other spins' couplings largely cancel, and no order was obtained that differs only in that these alternate. DFT often gives a metal weak moments that the real one lacks, so this one's may not be real."]}, "run_times": {"this_property": ["r²SCAN single point with independent-particle optics (8 atoms, 833 k-points, 121 bands, k·p interpolation between the k-points, spin-polarised): 92 s on 16 vCPUs (AMD EPYC)."]}}